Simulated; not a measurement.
{"formula": "Sc5NiAu4", "space_group": "P4/mmm", "property": "orbital make-up of the electronic states", "method": {"name": "r²SCAN, with Löwdin's projections of the states", "program": "our DFT code", "known_error": "In our tests on 61 crystals, our DFT code and VASP agreed within 0.05 eV on a centre and 1 point on a share nine times in ten, but another choice of orbitals often changes a share by 10 to 60% of itself, and typically moves a centre by 0.1 eV, or by 0.3 for an early metal's d and 0.7 for a metal's p."}, "notes": ["Our DFT code projects the states on free atoms' orbitals, made orthogonal by Löwdin's method, and our own script averages over energy, so counts and shares are approximate.", "A shell's centre is the mean energy of the middle 80% of its filled states, over all its element's atoms, and its marks are the means around their 10% and 90% points. Its count includes its share of the bonds, so a formally empty shell has one too.", "Energies are from the Fermi level, and states are counted down to −12 eV, or −17 for Sc 3d. A shell may have gaps between its marks, so its centre is a mean and needn't be a level. Weight in a distant band can pull a mark far out, and the centre too.", "Densities of states are of both spins, and are converged to about 5%, except beside narrow peaks and in dips. Those at the Fermi level are averaged over about 0.1 eV, so beside a steep edge they take in its tail.", "The rest of the states lies in shells that aren't named, such as most elements' outer s, or in no orbital, as between the atoms. Most metals' empty p shells aren't projected on, so their neighbours' counts and shares take in part of that weight.", "The d shell of Sc is wide enough to take in part of the neighbours' states, so its weight in the filled states and at the Fermi level can be too high.", "These states are calculated without spin–orbit coupling, which would split Au 5d."], "values": {"filled_shells": {"Sc 3d": {"electrons_per_atom": 1.9, "centre_eV": -2.36, "lower_mark_eV": -5.7, "upper_mark_eV": -0.3}, "Ni 3d": {"electrons_per_atom": 8.9, "centre_eV": -1.94, "lower_mark_eV": -2.5, "upper_mark_eV": -1.1}, "Au 5d": {"electrons_per_atom": 9.6, "centre_eV": -5.25, "lower_mark_eV": -6.0, "upper_mark_eV": -4.1}}, "states_at_the_fermi_level_per_eV_per_atom": 0.6, "mean_states_per_eV_per_atom_in_ranges_from_the_fermi_level": {"−1.5 to 0 eV": 0.57, "−0.3 to 0 eV": 0.63, "0 to 0.3 eV": 0.68, "0 to 1.5 eV": 1.08}, "shares_at_the_fermi_level_percent": {"Sc 3d": 58, "Ni 3d": 8, "Au 5d": 6, "the rest": 28}, "states_at_the_fermi_level_per_eV_per_atom_of_its_element": {"Sc 3d": 0.69, "Ni 3d": 0.48, "Au 5d": 0.088}}, "structure": {"cell": {"a": 3.327, "c": 16.838}, "sites": [["Sc", "1a", 0, 0, 0], ["Sc", "2g", 0, 0, 0.2055], ["Sc", "2g", 0, 0, 0.4108], ["Ni", "1d", 0.5, 0.5, 0.5], ["Au", "2h", 0.5, 0.5, 0.102], ["Au", "2h", 0.5, 0.5, 0.3087]], "relaxed_in": "r²SCAN", "starting_structure": "a calculated one from the Alexandria database"}, "ground_state": {"method": "r²SCAN", "program": "our DFT code", "energy_above_hull_meV_per_atom": 15, "magnetic_order": "none"}, "notes_on_the_results": {"notes": ["Within 1.5 eV of the Fermi level the density of states, per eV and atom and averaged over about 0.1 eV, is highest (1.61) at +0.75 eV. Within 1.5 eV of the Fermi level it is lowest (0.39) at −1.35 eV."]}, "run_times": {"this_property": ["Our DFT code, r²SCAN single point with density of states (10 atoms, 363 k-points, 1,600-point k-mesh for the density of states): 22 s on 16 vCPUs (AMD EPYC)."]}}